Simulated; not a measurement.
{"step": "MoH2(cyclo[CCHCHCHCH])(Cp)* → MoH2(Cp)* + cyclo[CCHCHCHCH]*", "abbreviations": {"Cp": "cyclopentadienyl, C5H5"}, "face": "Mo₃Si(110)", "about": "Part of a network of reactions for the thermal atomic layer deposition of Mo3Si on itself. The slab was cut from the crystal at rev-vdW-DF2's lattice (a = 4.891 Å), and is 6.7 Å thick, with its lowest 44% of atoms held and Si outermost. In rev-vdW-DF2 it had the lowest surface energy of 15 endings of 5 low-index faces that aren't polar, each in its smallest cell, at chemical potentials midway between those of the film's equilibria with its two neighbouring solids. In rev-vdW-DF2's tests of this slab with Cl, CO and an adatom, a finer k-mesh than the energies' moved an energy of adsorption by up to 0.008 eV (0.5%), a wider cell (where the site was the same) by 0.005 eV (0.3%), and more held layers by 0.05 eV (3.1%), where the percentages are of those energies' mean size.", "method": "Plane-wave PAW DFT in our DFT code. rev-vdW-DF2 made the structures and vibrations, from starts that learned potentials proposed, and r²SCAN+rVV10, optB88-vdW and RPBE are single points on those structures. optB88-vdW is close kin to rev-vdW-DF2, so their agreement shows little, and RPBE has no dispersion, so it binds large fragments too weakly. A star marks what is adsorbed. Each fragment is alone in its cell on a clean face, where a film that grows is crowded and rough. Energies are electronic, with no zero-point energy unless they say so. The slab is Mo72Si36, with its lowest 48 atoms held, in a cell of 2.03 nm² by 25 Å, with a dipole correction. Its k-mesh is 2×2 shifted for structures and 2×2 shifted for energies, which are extrapolated from a Gaussian smearing of 0.2 eV. Each energy had a search for lower electronic states. rev-vdW-DF2's also tested for a magnet, and the other methods have spin only where it found one. Wavenumbers are with the slab held still, so by the reduced mass the stretch of a bond to one of its atoms is too low, by up to about half where that atom is much the lighter. Reactants and products are each at their lowest found, and apart, from runs that aren't among those timed here. Atoms count as bonded within 1.22 times the sum of their covalent radii plus 0.1 Å, and hollows of different stacking aren't told apart.", "search": "The learned potential PET-MAD began 32 scans, and refined the lowest, which it also tried at 24 other places. Another learned potential climbed from 32 copies of the lowest tops. DFT tried 1 of the lowest paths, and a lower one may exist. Moves between sites and conformers are taken to be faster than the step. One calculator jumped between all these structures, which is the likely cause of any warning on its trajectory's energy.", "known_errors": ["Against 15 barriers of small molecules on Ru, Rh, Ir and NiAl, derived from measurements (three are those of functionals that match molecular beams, one of them RPBE), the mean absolute error was 0.41 eV (46% of the mean size) in rev-vdW-DF2, 0.50 (55%) in r²SCAN+rVV10, 0.35 (39%) in optB88-vdW and 0.16 (18%) in RPBE. On average rev-vdW-DF2 put the 7 from the gas 0.56 eV (77%) too low, the 5 splittings on the surface 0.29 eV (31%) too low and the 3 recombinations 0.28 eV (22%) too high. In rev-vdW-DF2, 29 differences between them of over 0.2 eV (0.87 on average) were 58% off, and 86% had the right sign. So rev-vdW-DF2 missed our pass mark (0.2 eV and 25%, with differences under 50% off and 85% right in sign). RPBE met it. Trends between faces are barely tested. No measured case had a halogen, a precursor or a large ligand, or was on Mo or a silicide.", "In all 26 whole reactions that were checked against tabulated enthalpies (of metal halides, carbonyls and RuO₄), all four methods put the way from the gaseous precursor to the film too far uphill, by a mean 1.6 to 1.9 eV a molecule (47% to 57% of the mean size). Their spread doesn't show this error, and how it's shared among the steps is unknown.", "A random 162 steps were searched again on PET-MAD alone, about three times as hard and from another seed. In rev-vdW-DF2 its top was over 0.1 eV lower (about 14% of a typical barrier) in 24, and that much higher in 11. Only 10 of the lower ones were converged saddles that lead to the products, and those were at most 0.5 eV lower.", "As a test of the program alone, VASP made r²SCAN+rVV10 single points on the same structures for 1099 steps of smaller fragments without spin. Its barriers differed from our DFT code's by a mean 0.004 eV (0.6% of their mean size), and by at most 0.03."], "outcome": "The top is a saddle that was converged on DFT's forces, with a negative curvature along its mode. DFT relaxations from its two sides gave the structures before and after it. Those could stop at 0.05 eV/Å, so either may be a shelf and no true minimum.", "top_above_the_reactants_eV": {"rev-vdW-DF2": 0.8, "r²SCAN+rVV10": 0.86, "optB88-vdW": 0.76, "RPBE": 0.67, "range": "0.19 eV, 25% of their mean size (0.10 eV without RPBE)"}, "reaction_energy_eV": {"rev-vdW-DF2": -0.11, "r²SCAN+rVV10": -0.05, "optB88-vdW": -0.02, "RPBE": -0.03, "range": "0.09 eV, of values near zero (0.09 eV without RPBE)", "signs": "too near zero to tell"}, "rates": {"about": "By transition-state theory, at kT/h over the highest in free energy of the top and the two sides, with no tunnelling, diffusion or count of equivalent paths. Where two fragments meet, a constant is per site, and is to be multiplied by both coverages. The adsorbate's atoms vibrate harmonically on a rigid slab, with imaginary modes and those under 50 cm⁻¹ raised to that, which understates the entropy of what is loosely bound.", "°C": [200, 300, 400], "forward": {"rev-vdW-DF2_zero_point_change_to_the_top_eV": -0.05, "rev-vdW-DF2_prefactor_over_the_top_at_300_°C_per_s": "2.2e+13", "log10_rate_constant_per_s": {"rev-vdW-DF2": [5.3, 6.7, 7.8], "r²SCAN+rVV10": [4.6, 6.2, 7.3], "optB88-vdW": [5.7, 7.1, 8.1], "RPBE": [6.6, 7.8, 8.7], "range": [2.0, 1.6, 1.4], "range_without_RPBE": [1.1, 0.9, 0.8]}}, "backward": {"rev-vdW-DF2_zero_point_change_to_the_top_eV": 0.01, "rev-vdW-DF2_prefactor_over_the_top_at_300_°C_per_s": "2.2e+13", "log10_rate_constant_per_s": {"rev-vdW-DF2": [3.5, 5.3, 6.5], "r²SCAN+rVV10": [3.4, 5.2, 6.4], "optB88-vdW": [4.9, 6.4, 7.5], "RPBE": [5.7, 7.0, 8.0], "range": [2.3, 1.8, 1.6], "range_without_RPBE": [1.5, 1.2, 1.1]}}}, "in_rev-vdW-DF2": {"apart": {"MoH2(cyclo[CCHCHCHCH])(Cp)*": "Mo to 2 Mo and 2 Si; C to 1 Si; C to 1 Mo; H to 1 Mo (×2)", "MoH2(Cp)*": "Mo to 4 Mo and 2 Si; H to 1 Mo (×2)", "cyclo[CCHCHCHCH]*": "C to 1 Mo and 1 Si; C to 1 Mo (×2)"}, "along_the_path": {"before": {"eV_against_the_top_on_the_structures_mesh": -0.77, "parting_Mo1–C12_Å": 2.26, "bonded": "Mo to 2 Mo and 2 Si; C to 1 Si; C to 1 Mo; H to 1 Mo (×2)"}, "top": {"eV_against_the_top_on_the_structures_mesh": 0.0, "parting_Mo1–C12_Å": 3.23, "bonded": "Mo to 2 Mo and 2 Si; C to 1 Si; C to 1 Mo; H to 1 Mo (×2)"}, "after": {"eV_against_the_top_on_the_structures_mesh": -0.21, "parting_Mo1–C12_Å": 3.88, "bonded": "Mo to 2 Mo and 2 Si; C to 1 Mo and 1 Si; C to 1 Si; C to 1 Mo; H to 1 Mo (×2)"}}, "at_the_top": {"bonds_to_the_slab_Å": {"Mo1–Si(s)": [2.46, 2.86], "Mo1–Mo(s)": [2.72, 2.86], "C12–Si(s)": [1.85], "C19–Mo(s)": [2.43], "H21–Mo(s)": [1.91], "H22–Mo(s)": [1.88]}, "own_bonds_Å": {"Mo1–C2": 2.34, "Mo1–C4": 2.31, "C2–C4": 1.42, "Mo1–C6": 2.3, "C4–C6": 1.43, "Mo1–C8": 2.33, "C6–C8": 1.44, "Mo1–C10": 2.35, "C2–C10": 1.43, "C8–C10": 1.42, "C12–C13": 1.42, "C13–C15": 1.41, "C15–C17": 1.4, "C12–C19": 1.46, "C17–C19": 1.43, "Mo1–H21": 1.79, "Mo1–H22": 1.81}, "bader_charge_e": -1.11, "bader_charges_e": {"Mo1": 0.9, "C2": -0.12, "C4": -0.12, "C6": -0.14, "C8": -0.12, "C10": -0.11, "C12": -0.8, "C13": -0.06, "C15": -0.05, "C17": -0.06, "C19": -0.22}, "work_function_eV": {"clean": 4.7, "with_it": 4.26}, "d_band_centre_of_the_bonded_atoms_when_clean_eV": -0.28, "largest_move_of_a_slab_atom_Å": 0.14, "wavenumbers_cm-1": "117i 47 49 58 61 91 109 127 158 183 200 304 331 338 350 482 568 577 583 584 593 621 729 786 793 796 811 813 816 819 843 874 876 891 988 994 998 1019 1045 1047 1048 1101 1112 1146 1159 1245 1249 1258 1286 1341 1350 1382 1403 1410 1413 1415 1527 3084 3093 3105 3120 3132 3136 3145 3149 3158", "structure_Å": "Mo1 0.00 0.00 1.72; C2 0.03 -0.59 3.98; H3 -0.25 -1.60 4.28; C4 -0.86 0.51 3.81; H5 -1.93 0.50 3.99; C6 -0.09 1.63 3.34; H7 -0.48 2.62 3.12; C8 1.28 1.21 3.24; H9 2.12 1.84 2.95; C10 1.35 -0.15 3.63; H11 2.25 -0.76 3.64; C12 -1.27 -2.96 1.62; C13 -2.39 -3.53 2.28; H14 -3.41 -3.14 2.22; C15 -1.99 -4.70 2.95; H16 -2.63 -5.35 3.55; C17 -0.62 -4.91 2.71; H18 -0.01 -5.70 3.14; C19 -0.14 -3.85 1.87; H20 0.89 -3.50 1.95; H21 -1.72 0.30 1.35; H22 1.18 -1.31 1.31; Mo(s) -1.43 0.55 -0.53; Mo(s) 1.30 -1.14 -0.56; Si(s) -1.32 -1.94 0.08; Si(s) 1.12 1.42 0.05; Mo(s) 0.17 -4.17 -0.51"}}, "notes": ["Whatever has over nine atoms other than H is in a wider cell than the rest. Each energy is taken against its own cell's clean slab."], "run_times": ["a search for a fragment's poses with the learned potential PET-MAD (130 atoms): 2,216 s on 16 vCPUs (Intel Xeon).", "a search for a step's saddles with the learned potential PET-MAD (130 atoms): 2,412 s on 16 vCPUs (Intel Xeon).", "rev-vdW-DF2 search for a saddle and its ends in our DFT code, with the learned potential PET-MAD choosing the steps (130 atoms): 1,138 s on 16 vCPUs (AMD EPYC).", "rev-vdW-DF2 relaxation of a slab in our DFT code (108 atoms): 55 s on 16 vCPUs (AMD EPYC).", "rev-vdW-DF2 single point on a slab in our DFT code, with a search for lower electronic states, 3 runs (108 to 130 atoms): 33 to 367 s each on 16 vCPUs (AMD EPYC).", "r²SCAN+rVV10 single point on a slab in our DFT code, with a search for lower electronic states, 2 runs (108 to 130 atoms): 122 to 191 s each on 16 vCPUs (AMD EPYC).", "optB88-vdW single point on a slab in our DFT code, with a search for lower electronic states, 2 runs (108 to 130 atoms): 48 to 66 s each on 16 vCPUs (AMD EPYC).", "RPBE single point on a slab in our DFT code, with a search for lower electronic states, 2 runs (108 to 130 atoms): 31 to 89 s each on 16 vCPUs (AMD EPYC, Intel Xeon).", "searches for saddles and their ends with a learned potential, and not DFT (130 atoms): 27 s on one shared H100.", "rev-vdW-DF2 force constants of an adsorbate by finite differences in our DFT code, 4 runs (130 atoms): 1,166 to 2,914 s each on 16 vCPUs (AMD EPYC, Intel Xeon)."]}